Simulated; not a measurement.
{"formula": "Sc2TaIr5B2", "space_group": "P4/mbm", "property": "plasma frequency and Fermi velocity", "method": {"name": "r²SCAN", "program": "The DFT code and BoltzTraP2 26.3.1", "known_error": "In our tests on 28 metals, its plasma frequencies missed the measured ones by 13% in the median and were mostly too high, most of all in the magnets Fe and FeSn, at 1.7 and 2.6 times the measured."}, "notes": ["BoltzTraP2 interpolated the bands from 210 irreducible k-points. The sums over the Fermi surface are at 300 K, without spin–orbit coupling. The plasma frequency is Drude's, unscreened. All electrons are taken to have one mean free path λ, which isn't calculated. Correlations that make electrons heavier are left out."], "caution": "Some of these results are doubtful; see the notes after them.", "values": {"plasma_frequency_eV": 4.59, "rms_fermi_velocity_1e5_m_per_s": 6.39, "resistivity_times_mean_free_path_1e-16_ohm_m2": 15.6, "lowest_plasma_frequency_eV": 1.11, "highest_plasma_frequency_eV": 7.79, "resistivity_times_mean_free_path_along_best_axis_1e-16_ohm_m2": 5.59, "resistivity_times_mean_free_path_along_worst_axis_1e-16_ohm_m2": 154}, "structure": {"cell": {"a": 9.273, "c": 3.252}, "sites": [["Sc", "4g", 0.1756, 0.6756, 0], ["Ta", "2a", 0, 0, 0], ["Ir", "2c", 0, 0.5, 0.5], ["Ir", "8j", 0.0717, 0.2185, 0.5], ["B", "4g", 0.3812, 0.8812, 0]], "relaxed_in": "r²SCAN", "starting_structure": "a calculated one from the Alexandria database"}, "ground_state": {"method": "r²SCAN", "program": "dft", "energy_above_hull_meV_per_atom": 24, "magnetic_order": "none"}, "notes_on_the_results": {"notes": ["The plasma frequency is 1.11 eV in the ab plane and 7.79 along c, with a root mean square of 4.59. On their own k-mesh, these sums have 0.28 states per eV and atom at the Fermi level.", "The resistivity times λ is 154 × 10⁻¹⁶ Ω m² in the ab plane and 5.59 along c, with a harmonic mean of 15.6.", "Its free electrons move almost only along one direction. Such a metal often opens a gap by a Peierls distortion, which needs a larger cell or less symmetry than the relaxation allows."]}, "run_times": {"this_property": ["r²SCAN single point with band energies, 5 runs (20 atoms, 144 k-points): from 17 s (bands at 40 k-points) to 52 s (bands at 320 k-points) on 16 vCPUs (Intel Xeon), summing to 2.8 min.", "BoltzTraP2, band interpolation and Boltzmann transport, 3 runs (20 atoms): from 4 s (10 bands, 40 irreducible k-points) to 5 s (11 bands, 90 irreducible k-points) on 4 vCPUs (AMD EPYC), summing to 13 s.", "Together these used 46 vCPU-minutes."]}}